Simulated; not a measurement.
{"formula": "Ra2In2O5", "space_group": "Ima2", "property": "point defect", "of": {"defect": "F on O's site", "site": ["O", "8c", 0.0064, 0.7459, 0.2497]}, "method": {"name": "HSE06 supercell at one k-point, with the atoms held where r²SCAN left them after a search in PBEsol, and corrected for its size", "program": "VASP 6.6.1, with our DFT code for the band gap and the permittivities, and pydefect 0.10.1 for the correction", "known_error": "Twenty donors' levels were 0.13 eV from measured ones on average, but the eight deeper than 0.1 eV were 0.3 off and the worst 1.2."}, "notes": ["Charges from +1 to −1 were calculated, in a supercell of 72 atoms whose images lie 9.5 Å apart. There, at one mean-value k-point, away from Γ, VASP relaxed twelve defect structures with PBEsol, and then, with r²SCAN, the best at each charge that the defect held. A relaxation stops, often at its first step in the second functional, once it is predicted to gain under 4 meV more in the first or 8 meV in the second, and that gain is counted. One that runs out of steps may have up to 50 meV left. The size correction (after Kumagai and Oba) uses a static permittivity of 13.5 to 16.4 by axis. Of three sites it is on the one that is lowest at a charge of +1, by 0.19 and 0.61 eV in PBEsol. Its other charges were started only there, and on another site its levels may differ.", "Only the nearest neighbours are listed, so longer bonds may be left out.", "A shallow level's depth isn't the hybrid's own, since the model takes its mass and permittivity from the study in r²SCAN.", "The remaining notes are on the crystal's structure and ground state.", "Nearly all the compounds of Ra from which the hull is built are copies of like elements' compounds, so a missing competing phase is likelier than usual.", "The gap of an oxide of Zn, Cd, In or tetravalent Sn in r²SCAN is often half the real one."], "caution": "Some of these results are doubtful; see the notes after them.", "structure": {"cell": {"a": 16.945, "b": 6.203, "c": 6.092}, "sites": [["Ra", "8c", 0.1112, 0.0101, 0], ["In", "4a", 0, 0, 0.4961], ["In", "4b", 0.25, 0.5599, 0.0163], ["O", "4b", 0.25, 0.6521, 0.3433], ["O", "8c", 0.0064, 0.7459, 0.2497], ["O", "8c", 0.1366, 0.0491, 0.4784]], "relaxed_in": "r²SCAN", "starting_structure": "a guess, made by putting other elements into another crystal's structure, with its cell estimated from like compounds, by learned potentials and a fit to DFT's volumes"}, "values": {"host_band_gap_eV": 1.89, "stable_charges": [1, 0], "transition_levels": [{"charges": "+1/0", "above_valence_band_eV": 1.87, "below_conduction_band_eV": 0.01, "kind": "shallow donor"}]}, "ground_state": {"method": "r²SCAN", "program": "our DFT code", "energy_above_hull_meV_per_atom": 10, "magnetic_order": "none"}, "notes_on_the_results": {"notes": ["VASP then ran HSE06 on two of the defect's structures and on the perfect cell, with the atoms held. Those are the states that were stable in r²SCAN or might become so, and the hybrid hasn't tested any other charge. The valence-band top is the perfect cell's highest level, moved by r²SCAN's step from its k-point to the true top, and the gap of 1.9 eV is HSE06's by our DFT code. These values leave out spin–orbit coupling, which hardly changes the ground state's gap.", "As the Fermi level rises through the gap, the defect's charge goes from +1 to 0. (+1/0) is shallow: no deeper state of its electron was found, and a hydrogen-like model with a calculated band mass of 0.23 free-electron masses binds it by roughly 0.015 eV. No negative state was found to be stable in the gap.", "Counting from the valence-band top, the study from r²SCAN's energies, in the same gap, has (+1/0) shallow, about 0.015 eV from the conduction-band bottom by a hydrogen-like model.", "At a charge of +1, it has 2 In at 2.32 Å and 4 Ra at 2.88 to 2.98 Å, where O had 2 In at 2.18 Å and 4 Ra at 2.83 to 2.93 Å.", "In HSE06 some of the charge is in a band at a charge of 0, so that state is left out.", "At a charge of −1 the extra electrons spread widely from each of the search's usual starting structures that settled in PBEsol, whose conduction band lies too low. So four distorted starting structures were relaxed again at a k-point where that band lies 0.80 eV higher. None gave a settled structure with those electrons localised in the gap. A DX centre isn't ruled out.", "These further numbers aren't settled. A state at a charge of 0 isn't counted, since some of the charge is in a band. If it is counted, then by HSE06's own states, at +1 and 0, (+1/0) lies 0.58 eV inside the conduction band. The energy of so spread an electron depends on the cell. At its one k-point, the perfect crystal's lowest empty level lies 0.82 eV above the conduction-band bottom, and the electron gains up to 0.10 eV by exchange with itself."]}, "run_times": {"this_property": ["Our DFT code, r²SCAN single point (18 atoms, 32 k-points): 44 s on 4 vCPUs (Intel Xeon).", "Our DFT code, HSE06 single point with band energies (18 atoms, 32 k-points, bands at 1 k-point): 2.8 min on 32 vCPUs (Intel Xeon).", "Our DFT code, r²SCAN single point with band energies (18 atoms, 64 k-points, bands at 4 k-points): 84 s on 4 vCPUs (Intel Xeon).", "Our DFT code, r²SCAN DFPT Γ-point phonons, permittivity and Born charges with their ground state (18 atoms, 75 k-points, 192-point k-mesh for the field's response in a reduced basis): 44 min on 16 vCPUs (Intel Xeon).", "pydefect, finite-size charge corrections, 12 runs: 2 to 4 s each on 4 vCPUs, summing to 34 s.", "Its runs, timed or not, include those on the perfect crystal, and the semilocal search for the defect's structures."]}}